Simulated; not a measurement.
{"formula": "Yb", "space_group": "Im-3m", "property": "optical response and colour of a metal", "method": {"name": "r²SCAN", "program": "dft", "known_error": "In our tests on 21 metals, its reflectance near 633 nm missed the measured one by 4 percentage points in the median, but by 19 to 28 in copper, TiN and AuAl₂, and in an earlier test by 38 in VN."}, "notes": ["The spectrum is that of independent particles, without local fields or spin–orbit coupling. The free electrons' damping isn't calculated, but taken as 0.1 eV. The transitions between bands are smeared by 0.1 eV, and their lifetimes, which would smooth peaks and dips, are left out.", "A reflectance is a flat surface's at normal incidence, and the colour is that of its mirror reflection in daylight. They and ε are means over polarisations. The film is free-standing and has that mean ε, and the sunlight is AM1.5G. The sphere is far smaller than the wavelength, and a value for a range is a mean over photon energy. The dip is the lowest clear local minimum from 390 to 750 nm, and its place is only rough.", "Correlation, which makes the electrons of a narrow f band heavier, is left out, so the real plasma energies are probably lower. r²SCAN misplaces the f levels of Yb, so the transitions from or to them are unreliable.", "The lowest plasmon is taken as the first energy at which ε₁ rises through zero with an ε₂ under 2, or under 5 if that zero is sharp. The strongest peak of energy loss can lie far higher. Over 8 eV ε₁ often grazes zero, so the plasmon can be many eV wide, and another zero could have counted. Its energy hasn't been tested against measurement.", "The remaining notes are on the crystal's structure and ground state.", "r²SCAN binds trivalent Yb too weakly, by about 0.6 eV for each Yb atom beyond its usual error, and divalent YbCl₂ by 0.4, in our tests against measurement. It also puts Yb's filled 4f levels too high, which narrows the gap of a compound of divalent Yb or closes it."], "caution": "The crystal's structure or ground state is in some doubt; see the notes after the results.", "structure": {"cell": {"a": 4.071}, "sites": [["Yb", "2a", 0, 0, 0]], "relaxed_in": "r²SCAN", "starting_structure": "a calculated one from the Materials Project"}, "values": {"unscreened_plasma_energy_of_free_electrons_eV": 2.93, "lowest_plasmon_eV": 8.29, "interband_onset_eV": null, "reflectance_percent": {"450 nm": 65, "550 nm": 62, "633 nm": 60, "650 nm": 59}, "permittivity_at_633_nm": {"ε1": -6.2, "ε2": 18}, "dip_in_reflectance": {"wavelength_nm": 700, "reflectance_percent": 59}, "interband_ε2": {"0.5 eV": 69, "0.75 eV": 45, "1 eV": 32, "1.25 eV": 26, "1.5 eV": 22, "2 eV": 17, "3 eV": 5.6, "5 eV": 2.3}, "plasmonic_quality_−ε1/ε2_at_633_nm": 0.35, "colour_CIELAB": {"L*": 83, "a*": -2, "b*": -2, "C*": 3}, "sunlight_absorbed_by_an_opaque_piece_percent": 37, "daylight_through_a_10_nm_film_percent": 27, "absorption_of_a_small_sphere_in_water_um2_per_um3": {"400 to 700 nm": 24, "700 to 1350 nm": 6.0}, "mean_interband_ε2_from_800_to_2500_nm": 37}, "ground_state": {"method": "r²SCAN", "program": "dft", "energy_above_hull_meV_per_atom": 0, "magnetic_order": "none"}, "notes_on_the_results": {"notes": ["The mean ε₁ first rises through zero at 0.38 eV, but with an ε₂ of 72 that is too damped to count as a plasmon. The lowest zero that is sharp, or has little loss, is the plasmon at 8.29 eV.", "Up to 8 eV, the mean ε₂ of the transitions between bands has local peaks of 70 at 0.5 eV and 3.8 at 6.4 eV. It is already over 1 at 0.3 eV, the lowest energy that is looked at, so no onset is given. A clear window, in which it stays under 1 just above the plasmon, is looked for only where the plasmon lies under 5 eV.", "Between 0.5 and 5 eV, a small sphere of it in water absorbs with its most prominent peak at 4.00 eV, where its cross-section for each volume is 118 μm² per μm³ and ε is −2.3 + 3.1i. The sphere's plasmon needs ε₁ near −3.5 and a small ε₂.", "The remaining notes are on the crystal's structure and ground state.", "Spin–orbit coupling takes the ground state's density of states at the Fermi level from 0.96 to 5.89 per eV per atom. So large a change may come from a sharp peak, and is then unreliable."]}, "run_times": {"this_property": ["r²SCAN single point with independent-particle optics (1 atom, 12×12×12 k-mesh, 28 bands, k·p interpolation between the k-points): 33 s on 4 vCPUs (AMD EPYC)."]}}